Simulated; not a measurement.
{"formula": "C17H14ClN3O4S", "space_group": "P-1", "property": "relaxed structure and formation energy", "method": {"name": "r²SCAN+rVV10", "program": "dft", "known_error": "On molecular and organic crystals with hydrogen in our tests, none with a Hubbard U, it put 14 formation energies 0.1 eV per atom below their measured enthalpies, and made volumes 5% too small, on average. Its competing phases and elements may have used any of our builds. Put on one zero, their energies agreed within 0.13 meV per atom in nine of ten, but about one magnetic run in fifty ended in another state."}, "notes": ["The hull is built from a list of measured and predicted phases of these elements, in the same method. Most of those were relaxed by a learned potential and then loosely by DFT, which in a few left the potential's cell as it was.", "The formation energy leaves out zero-point energy, which matters with so much hydrogen, and in our tests those of compounds rich in N–H bonds lay 0.06 to 0.19 eV per atom below their measured enthalpies.", "The cohesive energy is relative to free atoms, and not to free molecules.", "An organic compound can lie far above the hull and still keep, since its bonds change only over high barriers.", "The groups are judged by their atoms' distances, and leave out bonds to metals.", "A label such as C1 counts that element's sites, in the structure's order.", "The formation energy is relative to graphite, H₂ molecules, O₂ molecules, N₂ molecules, orthorhombic S₈ and Cl₂ molecules.", "Our list of phases has no other structure of this formula, so none was compared.", "In a crystal of molecules, the gap in r²SCAN+rVV10 was typically 35 to 45% narrower than by G₀W₀ in our tests."], "structure": {"cell": {"a": 7.151, "b": 7.601, "c": 15.525, "alpha": 92.9, "beta": 95.15, "gamma": 98.55}, "sites": [["C", "2i", 0.009, 0.3123, 0.436], ["C", "2i", 0.0146, 0.1969, 0.5806], ["C", "2i", 0.0812, 0.7821, 0.4987], ["C", "2i", 0.1289, 0.1583, 0.2119], ["C", "2i", 0.2038, 0.2757, 0.5934], ["C", "2i", 0.2008, 0.3879, 0.4513], ["C", "2i", 0.2123, 0.4013, 0.9268], ["C", "2i", 0.2401, 0.2244, 0.9217], ["C", "2i", 0.2492, 0.505, 0.0045], ["C", "2i", 0.2724, 0.7678, 0.6335], ["C", "2i", 0.272, 0.8876, 0.1682], ["C", "2i", 0.2967, 0.3702, 0.5306], ["C", "2i", 0.3085, 0.1502, -0.004], ["C", "2i", 0.3111, 0.0825, 0.2015], ["C", "2i", 0.3182, 0.4304, 0.0783], ["C", "2i", 0.3484, 0.2535, 0.0739], ["C", "2i", 0.4262, 0.0989, 0.2903], ["H", "2i", 0.0543, 0.8758, 0.3698], ["H", "2i", 0.0425, 0.1491, 0.1498], ["H", "2i", 0.0477, 0.082, 0.2574], ["H", "2i", 0.1578, 0.2975, 0.2366], ["H", "2i", 0.1769, 0.8734, 0.1083], ["H", "2i", 0.2029, 0.8066, 0.2157], ["H", "2i", 0.2138, 0.1478, 0.8601], ["H", "2i", 0.2269, 0.6428, 0.0067], ["H", "2i", 0.2696, 0.4587, 0.4009], ["H", "2i", 0.3353, 0.0135, 0.9927], ["H", "2i", 0.3524, 0.5092, 0.1395], ["H", "2i", 0.3703, 0.7237, 0.7566], ["H", "2i", 0.4046, 0.8397, 0.1565], ["H", "2i", 0.4447, 0.4244, 0.5459], ["O", "2i", 0.2521, 0.1358, 0.7193], ["O", "2i", 0.3705, 0.0153, 0.3506], ["O", "2i", 0.4317, 0.1861, 0.1458], ["O", "2i", 0.4615, 0.36, 0.6947], ["N", "2i", 0.1032, 0.6798, 0.6391], ["N", "2i", 0.3129, 0.2566, 0.6744], ["N", "2i", 0.4072, 0.7855, 0.7027], ["S", "2i", 0.3157, 0.8638, 0.536], ["Cl", "2i", 0.1339, 0.4962, 0.8331]], "relaxed_in": "r²SCAN+rVV10", "before_relaxation": {"source": "a measured one from the Crystallography Open Database", "space_group": "P-1", "cell": {"a": 7.395, "b": 7.653, "c": 15.958, "alpha": 90.16, "beta": 96.69, "gamma": 100}, "sites": [["C", "2i", 0.0059, 0.3064, 0.434], ["C", "2i", 0.0077, 0.2007, 0.5779], ["C", "2i", 0.0838, 0.7848, 0.502], ["C", "2i", 0.1411, 0.1551, 0.2125], ["C", "2i", 0.1893, 0.2822, 0.5915], ["C", "2i", 0.1896, 0.3854, 0.4503], ["C", "2i", 0.2144, 0.407, 0.9316], ["C", "2i", 0.2439, 0.2359, 0.9282], ["C", "2i", 0.2524, 0.5035, 0.0065], ["C", "2i", 0.2661, 0.7793, 0.6366], ["C", "2i", 0.2735, 0.8888, 0.174], ["C", "2i", 0.2817, 0.3739, 0.5298], ["C", "2i", 0.3112, 0.1596, 0.0008], ["C", "2i", 0.3153, 0.081, 0.203], ["C", "2i", 0.3211, 0.4281, 0.0785], ["C", "2i", 0.3494, 0.255, 0.0758], ["C", "2i", 0.4324, 0.0939, 0.2893], ["H", "2i", 0.051, 0.8611, 0.3798], ["H", "2i", 0.0671, 0.1509, 0.1587], ["H", "2i", 0.0718, 0.0854, 0.2518], ["H", "2i", 0.1741, 0.2758, 0.233], ["H", "2i", 0.1955, 0.8772, 0.1211], ["H", "2i", 0.2114, 0.8185, 0.2153], ["H", "2i", 0.2187, 0.1715, 0.8775], ["H", "2i", 0.2315, 0.6198, 0.0082], ["H", "2i", 0.2503, 0.4456, 0.4082], ["H", "2i", 0.3309, 0.043, 0.999], ["H", "2i", 0.3485, 0.4936, 0.129], ["H", "2i", 0.369, 0.752, 0.7522], ["H", "2i", 0.3869, 0.8485, 0.1672], ["H", "2i", 0.405, 0.4273, 0.542], ["O", "2i", 0.2302, 0.1556, 0.7215], ["O", "2i", 0.3768, 0.0143, 0.3493], ["O", "2i", 0.4315, 0.1851, 0.1476], ["O", "2i", 0.4391, 0.3718, 0.6925], ["N", "2i", 0.1028, 0.6915, 0.6428], ["N", "2i", 0.2932, 0.269, 0.6743], ["N", "2i", 0.3995, 0.8001, 0.7062], ["S", "2i", 0.3117, 0.8712, 0.54], ["Cl", "2i", 0.1332, 0.5049, 0.8396]]}}, "values": {"formation_energy_eV_per_atom": -0.144, "energy_above_hull_meV_per_atom": 327, "cohesive_energy_eV_per_atom": 4.99, "band_gap_eV": 2.32, "gap_is_direct": false, "least_direct_gap_eV": 2.36, "density_g_per_cm3": 1.57, "volume_Å3_per_atom": 10.37, "magnetic_order": "none", "covalent_groups_of_non_metals_per_formula_unit": {"C17H14ClN3O4S": 1}, "dimensions_of_bonding": 0, "is_polar": false, "nearest_neighbours_Å": {"H–N": 1.02, "C–H": 1.08, "C–O": 1.22, "O–N": 1.23, "C–N": 1.31, "C–C": 1.38, "C–Cl": 1.74, "C–S": 1.74}, "neighbours": {"C1 and C5": "1 N at 1.36 to 1.45 Å and 2 C at 1.39 to 1.42 Å", "C2, C6, C8, C9, C12, C13 and C15": "1 H at 1.08 Å and 2 C at 1.38 to 1.40 Å (C–C–C 116 to 120°)", "C3": "2 C at 1.38 and 1.42 Å (122° apart) and 1 S at 1.74 Å", "C4 and C11": "3 H at 1.09 Å and 1 C at 1.52 Å", "C7": "2 C at 1.39 Å (121° apart) and 1 Cl at 1.74 Å", "C10": "2 N at 1.31 and 1.36 Å (120° apart) and 1 S at 1.75 Å", "C14": "1 O at 1.45 Å and 3 C (2 at 1.52 and 1 at 1.53 Å)", "C16": "1 O at 1.38 Å and 2 C at 1.39 Å", "C17": "1 O at 1.22 Å, 1 N at 1.36 Å (O–C–N 123°) and 1 C at 1.53 Å", "H1, H2, H3, H4, H5, H6, H7, H8, H9, H10, H11, H13 and H14": "1 C at 1.08 to 1.09 Å", "H12": "1 N at 1.02 Å, facing 1 Cl at 2.64 Å (N–H···Cl 150°), with 1 O to the side at 2.00 Å (N–H···O 108°)", "O1 and O4": "1 N at 1.23 Å", "O2": "1 C at 1.22 Å", "O3": "2 C at 1.38 and 1.45 Å (119° apart)", "N1": "2 C at 1.31 and 1.36 Å (110° apart)", "N2": "2 O at 1.23 Å (123° apart) and 1 C at 1.45 Å", "N3": "1 H at 1.02 Å and 2 C at 1.36 Å (C–N–C 125°)", "S": "2 C at 1.74 and 1.75 Å (88° apart)", "Cl": "1 C at 1.74 Å"}, "lowest_mixture_of_other_formulas": [{"formula": "C", "share_of_atoms": 0.412}, {"formula": "(NH4)2CO3·H2O", "space_group": "Pnma", "share_of_atoms": 0.212, "formation_energy_eV_per_atom": -0.855, "structure_is_from": "OQMD"}, {"formula": "NH4Cl", "space_group": "P-43m", "share_of_atoms": 0.15, "formation_energy_eV_per_atom": -0.706, "structure_is_from": "the Materials Project"}, {"formula": "(NH4)2SO4", "space_group": "Pna2_1", "share_of_atoms": 0.141, "formation_energy_eV_per_atom": -0.92, "structure_is_from": "the Materials Project"}, {"formula": "(NH4)2S5", "space_group": "P2_1/c", "share_of_atoms": 0.047, "formation_energy_eV_per_atom": -0.3, "structure_is_from": "the Materials Project"}, {"formula": "H2O", "space_group": "R-3", "share_of_atoms": 0.037, "formation_energy_eV_per_atom": -1.067, "structure_is_from": "the Materials Project"}], "energy_above_that_mixture_meV_per_atom": 327}, "measured": ["Measured at 294 K: a = 7.395 Å, b = 7.653 Å, c = 15.958 Å, α = 90.16°, β = 96.69° and γ = 100.00° (CrystEngComm, 2012; COD 7207178). The relaxed volume is 6.1% smaller. In the measured cell, the relaxed fractional coordinates put every atom but H within 0.25 Å of its measured place, and every H within 0.33 Å. A measured place of H is often rough, above all where it was found with X-rays, which hardly see H and put it too near the atom that it is bonded to."], "notes_on_the_results": {"notes": ["DFT reaches this structure both by itself and after a learned potential has taken the relaxation's first steps. No distortion of lower symmetry was looked for, except any that an order of spins or orbitals brings, so the crystal may be unstable against one.", "Its volume ends 6% smaller than in the measured structure from which it began. The calculation leaves out thermal and zero-point expansion.", "The strongest bonds, judged by their lengths, form separate C₁₇H₁₄O₄N₃SCl groups, and the shortest contact between those is H–H at 2.02 Å. Between atoms other than H it is O–N at 3.04 Å.", "No moments survive from a start with parallel spins.", "The band gap is indirect, from the zone-boundary point k = (−0.5, 0.5, 0.5) to the zone-boundary point k = (0, 0.5, −0.5). The least direct gap lies at the zone-boundary point k = (−0.5, 0.5, 0.5). Here k is in the reciprocal axes of the conventional cell."]}, "run_times": {"relaxation_and_ground_state": ["The learned potential PET-MAD, first guess at the structure, which DFT may not use (80 atoms): 67 s on 4 vCPUs (AMD EPYC).", "r²SCAN+rVV10 single point, 2 runs (80 atoms, 12 k-points, spin-polarised): 22 to 27 s each on 16 vCPUs (Intel Xeon).", "r²SCAN+rVV10 relaxation, 4 runs (80 atoms): from 7 s (12 k-points, 2 steps) to 74 s (12 k-points, 16 steps) on 16 vCPUs, summing to 2.6 min.", "r²SCAN+rVV10 single point with band energies, 2 runs (80 atoms, 12 k-points): 16 s (bands at 60 k-points) and 33 s (bands at 44 k-points) on 16 vCPUs.", "Together these used 73 vCPU-minutes."]}}